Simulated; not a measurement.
{"formula": "CoBr2", "space_group": "P-3m1", "property": "the elastic constants, and the bulk, shear and Young's moduli", "method": {"name": "small strains, starting from the crystal as relaxed in optB88-vdW", "program": "VASP 6.6.1", "run_in": "optB88-vdW", "as_run": ["VASP strained the relaxed crystal, in optB88-vdW."], "by_quantity": ["bulk modulus: optB88-vdW, Hill's mean"], "in_general": "The cell is strained slightly along each independent direction, its atoms are relaxed, and the elastic constants are read from the stresses, in the ground state's own method and magnetic order. The moduli are Hill's means for a dense polycrystal at 0 K. They say how a perfect crystal gives at first, and nothing of when it yields or breaks. Our DFT code, VASP or ABINIT gives the forces and stresses, and our own scripts fit the constants to them. Outside our DFT code they also relax the atoms, and they correct VASP's stress for its cutoff."}, "notes": ["VASP strained the relaxed crystal, in optB88-vdW."], "values": {"bulk_modulus_in_GPa": 26, "shear_modulus_in_GPa": 12, "Young's_modulus_in_GPa": 31}, "structure": {"cell": {"a": 3.73, "c": 6.014}, "sites": [["Co", "1a", 0, 0, 0], ["Br", "2d", "1/3", "2/3", 0.239]], "relaxed_in": "optB88-vdW", "starting_structure": "a calculated one from the Materials Project"}, "notes_on_the_results": {"notes": ["Elastic constants in GPa (atoms relaxed under strains of about 1%, x along a and y in the plane of a and b): C₁₁ = 62.2, C₁₂ = 28.0, C₁₃ = 11.0, C₃₃ = 29.6, C₄₄ = 7.3, C₁₄ = −2.2.", "A polycrystal, by Hill's mean: bulk modulus 25.6 GPa, shear modulus 11.9 GPa, Young's modulus 30.9 GPa, Poisson's ratio 0.30."]}, "run_times": {"this_calculation": ["The learned potential PET-OMat, finite-difference Hessian to precondition DFT's relaxation, 5 runs (6 atoms): 8 to 12 s each on 4 vCPUs (Intel Xeon), summing to 47 s.", "VASP, optB88-vdW relaxation in a fixed cell for the elastic constants, 5 runs (6 atoms, 1,944 k-points, spin-polarised): from 5.2 min (1 step) to 42 min (3 steps) on 16 vCPUs, summing to 2.5 h.", "Together these used 40 vCPU-hours."]}}